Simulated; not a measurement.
{"formula": "BaAg2BiP", "space_group": "P4/nmm", "property": "Bader charges", "method": {"name": "r²SCAN+rVV10, with Bader's analysis of the density", "program": "our DFT code", "known_error": "In our tests on over 100 crystals, our DFT code's and VASP's mean charges of an element differed by 0.01 e in the median, and by about 0.3 e at most, in perchlorates, where our DFT code's match a calculation with all the electrons."}, "notes": ["Sites are numbered by element in the order of the structure's list, and are given only where an element's atoms differ by 0.05 e or more.", "A Bader charge is not an oxidation state: in a salt it's usually smaller, and in an alloy it also counts how the atoms share the space.", "Our own script averages the atoms' charges, and gives any maximum of the density on a bond between two like atoms of a non-metal or metalloid to those atoms.", "Electrons between the atoms, as in an electride, count as an atom's unless the density has a maximum there.", "The values leave out spin–orbit coupling."], "values": {"mean_charges_e": {"Ba": 1.33, "Ag": -0.1, "Bi": -0.21, "P": -0.92}, "charges_of_unlike_sites_e": {"Ag1": 0.05, "Ag2": -0.24}, "mean_basin_volumes_Å3": {"Ba": 26.6, "Ag": 21.3, "Bi": 31.1, "P": 23.8}}, "structure": {"origin_choice": 2, "cell": {"a": 4.65, "c": 11.474}, "sites": [["Ba", "2c", 0.25, 0.25, 0.2159], ["Ag", "2a", 0.75, 0.25, 0], ["Ag", "2c", 0.25, 0.25, 0.6659], ["Bi", "2b", 0.75, 0.25, 0.5], ["P", "2c", 0.25, 0.25, 0.8797]], "relaxed_in": "r²SCAN+rVV10", "starting_structure": "a calculated one from the Open Quantum Materials Database"}, "ground_state": {"method": "r²SCAN+rVV10", "program": "our DFT code", "energy_above_hull_meV_per_atom": 37, "magnetic_order": "none"}, "run_times": {"this_property": ["Our DFT code, r²SCAN+rVV10 single point with Bader charges (10 atoms, 384 k-points): 30 s on 4 vCPUs (AMD EPYC)."]}}